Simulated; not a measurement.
{"formula": "Fe7Al", "space_group": "I4/mmm", "property": "dilute substitutional solute", "of": {"solute": "Si"}, "method": {"name": "r²SCAN supercell, relaxed in a fixed cell and corrected for its strain", "program": "dft", "known_error": "In pure non-magnetic metals, plain r²SCAN missed 22 measured heats of solution by 0.13 eV on average and up to 0.5, 32 changes of volume by 0.6 Å³ and up to 3.8, with transition metals' the worst, and 18 bindings with a vacancy by 0.07 eV and up to 0.2, and all three heats at saturation were 0.3 to 0.7 eV too high; no compound was checked; no magnet was checked in this functional."}, "notes": ["One atom of Si took the place of one of Al or Fe in a ferromagnetic supercell of 72 atoms that repeats every 10.4 Å, and the atoms were relaxed in the fixed cell. Each of four unlike sites was calculated.", "An element's sites are numbered in the order in which the structure lists them.", "The remaining notes are on the crystal's structure and ground state.", "r²SCAN puts the magnetic metals Cr, Fe and Co too low in energy beside many of their compounds, so one that has been made can seem unstable, most of all where that element is among its competing phases.", "r²SCAN can give a metal moments that are too large, or that the real one lacks, and can choose the wrong order."], "structure": {"cell": {"a": 4.067, "c": 11.473}, "sites": [["Fe", "2a", 0, 0, 0], ["Fe", "4e", 0, 0, 0.2523], ["Fe", "8g", 0, 0.5, 0.1286], ["Al", "2b", 0, 0, 0.5]], "relaxed_in": "r²SCAN", "starting_structure": "a calculated one from the Alexandria database"}, "values": {"replaces": "Al", "heat_of_solution_from_its_element_eV": -1.02, "chemical_potential_of_the_replaced_atom_for_that_heat_from_its_element_eV": -0.83, "heat_of_solution_at_saturation_eV": 0.06, "change_of_volume_Å3_per_solute_atom": -2.5, "solute_moment_μB": -0.1}, "ground_state": {"method": "r²SCAN", "program": "dft", "energy_above_hull_meV_per_atom": 5, "magnetic_order": "ferromagnetic"}, "notes_on_the_results": {"notes": ["Its heat of solution on Al is −1.02 eV, counted from Si (space group Fd-3m), so dissolving it gives off heat. That is for the growth of the host that favours the solute most, with a chemical potential, counted from the element at 0 K, of −0.83 eV for Al, in equilibrium with elemental Fe and solid Fe₅Al (structure by analogy). The heat would be −0.82 eV on Fe2, −0.47 eV on Fe3 and −0.13 eV on Fe1, in the growth that favours each. At saturation the heat on Al is 0.06 eV, with chemical potentials, counted from the elements at 0 K, of −1.09 eV for Si and −0.83 eV for Al, in equilibrium with elemental Fe, solid Fe₅Al (structure by analogy) and solid Fe₁₇Si from our own calculations. That heat depends on how stable solid Fe₅Al and solid Fe₁₇Si really are, for which only a predicted structure was used. The higher the heat at saturation, the less dissolves.", "With the Si on Al, relaxing moves the nearest atoms: 14 Fe by 0.02 Å inwards on average. The Si stays on the site, and as nearest neighbours has 14 Fe at 2.48 to 2.88 Å. By the cell's stress and the host's bulk modulus, each atom of Si would shrink the crystal by 2.5 Å³, or 21% of a mean atom's volume. The Si has a moment of 0.12 μB, against the host's. It changes the crystal's net moment by +0.43 μB.", "On Fe2 the Si would change the volume by +0.8 Å³, has a moment of 0.12 μB against the host's, and has 13 Fe at 2.44 to 2.83 Å and 1 Al at 3.09 Å. On Fe3 it would change the volume by −0.4 Å³, has next to no moment, and has 11 Fe at 2.42 to 2.86 Å and 2 Al at 2.61 Å. On Fe1 it would change the volume by +2.2 Å³, has a moment of 0.13 μB against the host's, and has 10 Fe at 2.50 to 2.79 Å and 4 Al at 2.96 Å.", "No site between the atoms was calculated. Each cell was relaxed again after the Si had been pushed 0.3 Å off its place, so that no symmetry could hold it. That gained no more than 0.02 eV. A lower form may still have been missed. Zero-point motion and the entropy of vibrations are left out."]}, "run_times": {"this_property": ["Choice of a supercell: 2 s on 16 vCPUs (AMD EPYC).", "r²SCAN single point (8 atoms, 1,728 k-points, spin-polarised): 38 s on 4 vCPUs (Intel Xeon 6975P-C).", "r²SCAN single point, 6 runs (spin-polarised): from 15 s (8 atoms, 1,728 k-points) to 6.9 min (72 atoms, 192 k-points) on 16 vCPUs, summing to 15 min.", "r²SCAN relaxation in a fixed cell, 12 runs (72 atoms, 3×3×3 k-mesh, spin-polarised): from 33 s (4 steps) to 8.7 min (5 steps) on 16 vCPUs, summing to 33 min.", "Together these used 13 vCPU-hours.", "Its runs, timed or not, include those on the perfect crystal, but not any shared ones behind its elements' energies and its competing phases."]}}